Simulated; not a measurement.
{"formula": "BeS", "space_group": "R3m", "property": "point defect", "of": {"defect": "Be vacancy", "site": ["Be", "3a", 0, 0, 0.6834]}, "method": {"name": "r²SCAN supercell at one k-point, searched from several starting structures in PBEsol, corrected for its size, and set against HSE06's band edges", "program": "VASP 6.6.1, with our DFT code for the band edges and the permittivity, and pydefect 0.10.1 for the correction", "known_error": "This sort of defect wasn't checked systematically, but donors' levels deeper than 0.1 eV were 0.4 eV from measured ones on average, and anion vacancies' 0.6 eV, and localised holes were up to 0.8 eV too deep; formation energies were 0.5 eV off for Schottky and Frenkel pairs, nearly all in halides, and a like calculation of neutral oxygen vacancies was 0.8 eV off."}, "notes": ["Charges from +2 to −2 were calculated, in a supercell of 640 atoms whose images lie 13.8 Å apart. There, at one mean-value k-point, away from Γ, VASP relaxed 27 defect structures with PBEsol, and then, with r²SCAN, the best at each charge that the defect held. A relaxation stops, often at its first step in the second functional, once it is predicted to gain under 4 meV more in the first or 8 meV in the second, and that gain is counted. One that runs out of steps may have up to 50 meV left. The size correction (after Kumagai and Oba) uses a static permittivity of 7.1. Of three sites it is on the one that is lowest at a charge of −2, by 0.01 and 0.03 eV in PBEsol. Its other charges were started only there, and on another site its levels may differ. Of the 20 sites that Be has, only three were calculated.", "The remaining notes are on the crystal's structure and ground state.", "The gap in r²SCAN is typically 20 to 30% too narrow, by our tests."], "caution": "Some of these results are doubtful; see the notes after them.", "structure": {"cell": {"a": 3.442, "c": 168.76}, "sites": [["Be", "3a", 0, 0, 0], ["Be", "3a", 0, 0, 0.0334], ["Be", "3a", 0, 0, 0.0668], ["Be", "3a", 0, 0, 0.1168], ["Be", "3a", 0, 0, 0.1668], ["Be", "3a", 0, 0, 0.2167], ["Be", "3a", 0, 0, 0.2667], ["Be", "3a", 0, 0, 0.3167], ["Be", "3a", 0, 0, 0.3834], ["Be", "3a", 0, 0, 0.4335], ["Be", "3a", 0, 0, 0.4834], ["Be", "3a", 0, 0, 0.5334], ["Be", "3a", 0, 0, 0.5834], ["Be", "3a", 0, 0, 0.6334], ["Be", "3a", 0, 0, 0.6834], ["Be", "3a", 0, 0, 0.7501], ["Be", "3a", 0, 0, 0.8001], ["Be", "3a", 0, 0, 0.8501], ["Be", "3a", 0, 0, 0.9001], ["Be", "3a", 0, 0, 0.95], ["S", "3a", 0, 0, 0.0125], ["S", "3a", 0, 0, 0.0459], ["S", "3a", 0, 0, 0.0793], ["S", "3a", 0, 0, 0.1293], ["S", "3a", 0, 0, 0.1793], ["S", "3a", 0, 0, 0.2292], ["S", "3a", 0, 0, 0.2792], ["S", "3a", 0, 0, 0.3292], ["S", "3a", 0, 0, 0.396], ["S", "3a", 0, 0, 0.446], ["S", "3a", 0, 0, 0.4959], ["S", "3a", 0, 0, 0.5459], ["S", "3a", 0, 0, 0.5959], ["S", "3a", 0, 0, 0.6458], ["S", "3a", 0, 0, 0.6959], ["S", "3a", 0, 0, 0.7626], ["S", "3a", 0, 0, 0.8126], ["S", "3a", 0, 0, 0.8626], ["S", "3a", 0, 0, 0.9126], ["S", "3a", 0, 0, 0.9625]], "relaxed_in": "r²SCAN", "starting_structure": "a guess, made by putting other elements into another crystal's structure, and relaxing or resizing it with learned potentials"}, "values": {"host_band_gap_eV": 4.1, "stable_charges": [0, -1, -2], "further_charges_may_be_stable": true, "transition_levels": [{"charges": "0/-1", "above_valence_band_eV": null, "below_conduction_band_eV": null}, {"charges": "-1/-2", "above_valence_band_eV": 1.85, "below_conduction_band_eV": 2.25, "kind": "hole localised at the defect"}], "formation_energy_with_fermi_level_at_valence_band_top_eV": {"0": null, "-1": 3.6, "-2": 5.45}, "formation_energy_with_fermi_level_in_mid_gap_eV": 1.34, "growth_for_these_energies": {"favours_the_defect": "most", "chemical_potentials_from_elements_at_0_K_eV": {"Be": -2.44}, "in_equilibrium_with": ["elemental S"]}, "opposite_growth": {"chemical_potentials_from_elements_at_0_K_eV": {"Be": 0.0}, "in_equilibrium_with": ["elemental Be"], "adds_to_formation_energy_eV": 2.44}, "unpaired_electrons": {"-1": 1, "-2": 0}, "capture_of_a_carrier": {"charge_before": -1, "captures": "electron", "zero_phonon_line_eV": 2.25, "relaxation_energy_eV": 0.41, "mean_phonon_energy_meV": 73, "huang_rhys_factor": 5.6, "classical_barrier_to_nonradiative_capture_eV": 2.09, "emission_peak_if_radiative_eV": 1.85, "emission_width_at_300_K_eV": 0.43}}, "ground_state": {"method": "r²SCAN", "program": "our DFT code", "energy_above_hull_meV_per_atom": 0, "magnetic_order": "none"}, "notes_on_the_results": {"notes": ["Aligned by the mean electrostatic potential, HSE06's valence-band top lies 0.45 eV below r²SCAN's, and its conduction-band bottom 0.04 eV above r²SCAN's, whose gap is 3.61 eV with the supercell's settings. Unless it is said below, a deep level stays put while those edges move, so its depth changes by that edge's shift.", "The level (0/−1) isn't given: a further hole may well be held like the one before it, but this method can't show how deeply. At the level (−1/−2) the hole is localised on a single S (one with 3 Be neighbours). Its energy is taken from the orbital that it empties, in the distorted cell with that orbital filled, since r²SCAN would spread it out, and moves with the valence-band top from r²SCAN to HSE06. It isn't known whether the defect can turn positive.", "At a charge of −2, its 4 nearest S (at first 2.11 Å away) move about 0.05 Å outwards. At a charge of −1 the defect has the localised hole. 60% of its orbital is on one S, with 7% on another S nearby. The first S's 3 bonds to Be, of 2.02 Å, lengthen by 0.09 Å.", "At a charge of −1 the defect can capture an electron from the conduction-band bottom, which frees 2.25 eV. The atoms then move, by 1.2 amu^½ Å in mass-weighted distance, and give 0.41 eV to phonons, so the emission peaks at 1.85 eV. By the forces that set off that motion, the phonons' mean energy is 73 meV, and so the Huang–Rhys factor is 5.6. That makes the band 0.41 eV wide at half its height in the cold, and 0.43 eV at 300 K. The two states' parabolas cross 2.1 eV up, which is the classical barrier to capture without light. Any error in HSE06's gap passes into these energies. Stiff modes rule the phonons' mean energy, so the Huang–Rhys factor is a lower bound. In our tests in GaN, this method's emission peaks were 0.15 to 0.9 eV too low.", "At a charge of +2 at least one starting structure didn't settle, or rearranged the whole cell, and is left out. At a charge of 0 or above, the vacancy's holes can bond the anions around it in many ways. So further starting structures brought those anions together, or moved one towards the empty site. The most promising new structures, if any, were also relaxed in r²SCAN, and count where it finds them clearly lower. A still lower one isn't ruled out. Not every starting structure settled in the search for a distortion that traps a hole at a charge of −2, so a lower state at a charge of −1 may have been missed.", "These further numbers aren't settled. States at a charge of +1 and 0 aren't counted, since this method can't put a further, loosely held hole on the same footing as the trapped first one. If they are counted, then by r²SCAN's own states, at +2, +1, 0, −1 and −2, without the trapped one, (+1/0) lies 0.18 eV above the valence-band top, and (0/−1) lies 1.02 eV above the valence-band top. A carrier in a wide orbital is counted from its band edge there, and moves with it from r²SCAN to HSE06. The energy of so spread a hole depends on the cell. At its one k-point, the perfect crystal's highest filled level lies 0.07 eV below the valence-band top.", "Whether the perfect crystal traps a hole as deeply isn't known.", "These numbers aren't settled, and are only for information. With the Fermi level at the valence-band top, the formation energy came out at 3.35 eV or less at a charge of 0. A bound isn't a run's energy, but that of the next charge with a weakly bound carrier added.", "With the Fermi level less than 1.38 eV below the conduction-band bottom its energy is below zero, so it would form until it had pushed the Fermi level back.", "HSE06 often makes so wide a gap too narrow, by a few tenths of an eV or, in the widest, by over 2 eV, so levels may lie further from one edge or both than is given, and one just inside the true gap may be missed. The edges' error also passes into the formation energies of charged states, and of those with a shallow or localised carrier.", "Another form of this crystal is 1 meV per atom lower, so this one may be unstable to a distortion that this supercell can't hold."]}, "run_times": {"this_property": ["Our DFT code, r²SCAN single point (40 atoms, 49 k-points): 8 s on 16 vCPUs (Intel Xeon).", "Our DFT code, HSE06 single point with band energies (40 atoms, 49 k-points, bands at 1 k-point): 2.0 min on 32 vCPUs (Intel Xeon).", "Our DFT code, r²SCAN single point with band energies (40 atoms, 100 k-points, bands at 4 k-points): 27 s on 16 vCPUs (Intel Xeon).", "Our DFT code, r²SCAN DFPT Γ-point phonons, permittivity and Born charges with their ground state (40 atoms, 49 k-points, 240-point k-mesh for the field's response in a reduced basis): 77 min on 16 vCPUs (Intel Xeon).", "pydefect, finite-size charge corrections, 27 runs: 8 to 44 s each on 4 vCPUs, summing to 8.1 min.", "Its runs, timed or not, include those on the perfect crystal, and any on an element, but not those behind its hull of competing phases."]}}